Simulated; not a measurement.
{"formula": "Ba2SmInSe5", "space_group": "Cmc2_1", "property": "a U for most anions' p and metals' d shells, and the gap", "method": {"name": "ACBN0, starting from the crystal as relaxed in r²SCAN+rVV10", "program": "Octopus 16.4; Quantum ESPRESSO 7.5", "run_in": "PBEsol+U by ACBN0", "as_run": ["Octopus calculated a U, less its J, for each shell below, from its own orbitals and occupations by ACBN0, self-consistently in PBEsol, without spin or spin–orbit coupling and with no atom moved."], "by_quantity": ["band gap: PBEsol with ACBN0's U's"], "in_general": "ACBN0 gives most anions' p shells and most metals' filled or filling d shells a U, from their Hartree–Fock energy, self-consistently in PBEsol without spin–orbit coupling. Its orbitals aren't orthogonalised, which can change gaps by 1 eV. A magnet starts from its ground state's order, and its orbitals' states aren't searched. On 67 crystals, four magnetic, our tests missed measured gaps by 0.5 eV on average, and by up to 2.4. Octopus calculates the U's and the bands, and Quantum ESPRESSO checks the gap with the same U's. Our own scripts read the gaps from them.", "caveats": ["Our PAW files hold the 4f electrons of Sm in the core, as those of a trivalent ion, so its 4f moments and levels are left out unless a method treats that shell by name."]}, "notes": ["Octopus calculated a U, less its J, for each shell below, from its own orbitals and occupations by ACBN0, self-consistently in PBEsol, without spin or spin–orbit coupling and with no atom moved.", "The band edges were sought on the k-mesh, and at the ground state's own edges and nearest valleys.", "The 4f electrons of Sm are held in the core, so their levels are left out of the gap.", "The pseudopotential of Sm was made with PBE."], "values": {"band_gap_by_ACBN0_in_eV": 1.88, "mean_U_of_the_most_electronegative_anion's_p_shell_by_ACBN0_in_eV": 4.3}, "structure": {"cell": {"a": 4.302, "b": 18.905, "c": 13.325}, "sites": [["Ba", "4a", 0, 0.1164, 0], ["Ba", "4a", 0, 0.1312, 0.3675], ["Sm", "4a", 0, 0.211, 0.6646], ["In", "4a", 0, 0.4486, 0.2449], ["Se", "4a", 0, 0.0481, 0.6322], ["Se", "4a", 0, 0.2909, 0.021], ["Se", "4a", 0, 0.3143, 0.3158], ["Se", "4a", 0, 0.3588, 0.6813], ["Se", "4a", 0, 0.4948, 0.9166]], "relaxed_in": "r²SCAN+rVV10", "starting_structure": "a measured one from the Crystallography Open Database"}, "notes_on_the_results": {"notes": ["Hubbard U: In 4d 15.98, Se1 4p 4.93, Se2 4p 4.07, Se3 4p 4.63, Se4 4p 3.88 and Se5 4p 4.15 eV. No other shell gets one. A state counts towards a U by its share on that shell, so the U is smaller, often by half, where the shell's band mixes with another.", "Band gap: those U's give 1.88 eV (Quantum ESPRESSO, which checks it, gives 1.90 eV). It is direct. In plain PBEsol, on the same structure, the gap is 1.04 eV."]}, "run_times": {"this_calculation": ["Octopus, PBEsol ACBN0 self-consistent DFT+U ground state with a second run without U (18 atoms, 16 k-points, 26×58×78 real-space grid): 48 min on 32 vCPUs (Intel Xeon)."]}}